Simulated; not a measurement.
{"property": "adsorption energy", "adsorbate": "Sn(NMe2)4", "adsorbate_name": "tetrakis(dimethylamido)tin", "adsorbate_formula": "C8H24N4Sn", "surface": "W(110), with half a layer of O in threefold hollows (2×1)", "series": ["Adsorption of the compounds M(NMe2)4 on W(110), with half a layer of O in threefold hollows (2×1), changing the central atom M", "Adsorption of Sn(NMe2)4 on metals with adsorbed O, changing the metal, with its usual cover of O"], "definition": "The energy of the slab with one adsorbate, less those of the relaxed clean slab and the free adsorbate, so that a negative one means binding. It has no zero-point, thermal or spin–orbit term.", "method": "Plane-wave PAW DFT, with a dipole correction and Gaussian smearing of 0.2 eV, extrapolated to none. r²SCAN+rVV10 relaxed the slabs at a cutoff of 570 eV with a Γ-centred 3×3 mesh. rev-vdW-DF2 and vdW-DF2 each relaxed the lowest structure and its references again, with no search of its own (so a looser form may be lower in it) and with the slab scaled to its own lattice, at 510 eV (570 for vdW-DF2). The free adsorbate is in a box, at Γ with 0.01 eV of smearing, relaxed from a conformer that the learned potential OrbMol chose. The DFT code's cutoffs are the middle of a smooth edge, and its single points have its search for lower electronic states. The slab's runs have no spin.", "slab": "The slab was cut from the bulk crystal, with 4 atomic layers. The lowest 2 are held at the bulk's places. Its cell has 64 W and 8 O, and one adsorbate on one side, which is 0.88 per nm².", "search": "The learned potential PET-MAD with D3 and another learned potential proposed poses from 240 starts and 48 further moves. DFT took a few steps in 12 trials, and went on to relax 4. The search was for the whole molecule, and didn't look for its reactions, whose products may lie much lower. Starts were put in contact, so a barrier may lie between the gas and a structure here.", "known_errors": "This sort of face wasn't checked against measurements. On others r²SCAN+rVV10 mostly bound small adsorbates too strongly, with mean errors of 23% for atoms, radicals and CO on bare metals, 31% for other molecules there and 41% on bare conducting compounds. Against the RPA on its own structures, on Cu, Ru, Mo and TiN, r²SCAN+rVV10 bound molecules more strongly by 0.42 eV on average (44%, in 38 cases), and atoms and radicals by 0.45 eV (12%, in 17). rev-vdW-DF2 did so by 21% and 13%. In 70 random cases, two searches that were at least as thorough as this one differed by over 0.05 eV in five (by up to 1.2 eV, or about 50%), and in a sixth only one of them found a minimum with the molecule whole. So a lower structure is missed in a few per cent or more. In 25 cases, 1.3 to 2 times the area moved the energy by 0.02 eV on average (1%), and 0.19 at most. On ten metallic faces two more held layers moved CO's and O's energies by 0.06 eV on average (2%), and by 0.13 at most.", "adsorption_energy_eV": {"r²SCAN+rVV10": -2.64, "rev-vdW-DF2": -2.18, "vdW-DF2": -1.56}, "agreement": "The 3 functionals agree on the sign. They span 1.08 eV, or 41% of r²SCAN+rVV10's value.", "lower_product_from_another_start": {"about": "So in r²SCAN+rVV10 the whole adsorbate is at best metastable. The barrier to this wasn't calculated and may be high, and other products may lie lower.", "binding": "It is split into C6H18N3Sn (bonded to the surface's W) and C2H6N (bonded to the surface's W). Within the adsorbate 1 Sn–N bond opened.", "energy_from_the_same_zero_eV": {"r²SCAN+rVV10": -2.74, "rev-vdW-DF2": -2.46, "vdW-DF2": -2.07}}, "log10_of_the_desorption_rate_per_s": {"about": "Only an estimate, which takes the binding energy for the barrier. Its prefactor of 1e16 per second is assumed, and could be off by two or three powers of ten. Each 0.1 eV of error in the energy is about another, and r²SCAN+rVV10 mostly binds too strongly, so the true rate is probably higher, and may lie outside the range. A reaction may come first.", "150 °C": {"r²SCAN+rVV10": -15, "range_over_the_functionals": [-15, -3]}, "300 °C": {"r²SCAN+rVV10": -7, "range_over_the_functionals": [-7, 2]}}, "in_r²SCAN+rVV10": {"geometry": {"about": "A bond here is a distance within 0.4 Å of the sum of two covalent radii, or 0.3 Å with H.", "binding": "2 of its N are each bonded to 1 W of the surface; its Sn is bonded to 1 O of the surface.", "bonds_to_the_surface": {"adsorbate N (which had bonds to 2 C and 1 Sn) to surface W (which had 1 O among its neighbours)": {"ang": [2.32], "bond_index_ICOBI": [0.4]}, "adsorbate N (which had bonds to 2 C and 1 Sn) to surface W (which had 2 O among its neighbours)": {"ang": [2.46], "bond_index_ICOBI": [0.31]}, "adsorbate Sn (which had bonds to 4 N) to surface O (which had bonds to 3 W)": {"ang": [2.3], "bond_index_ICOBI": [0.25]}}, "height_of_its_lowest_N_over_the_outermost_O_ang": 1.24, "its_most_changed_bonds_free_and_adsorbed_ang": {"Sn–N": [[2.033, 2.198], [2.033, 2.18], [2.033, 2.045], [2.033, 2.042]], "C–N": [[1.451, 1.488], [1.451, 1.481], [1.451, 1.48], [1.451, 1.479]]}, "largest_move_in_the_slab_but_for_H_ang": {"W": 0.23}, "shortest_distance_to_its_periodic_images_ang": 3.25}, "parts_of_the_energy_eV": {"straining_the_slab": 0.62, "straining_the_adsorbate": 1.19, "between_its_periodic_images_without_the_slab": -0.03, "joining_the_two_in_those_shapes": -4.42}, "rVV10's_term_within_the_whole_eV": -1.34, "bader_charges_e": {"net_on_the_adsorbate's_atoms": 0.22, "at_its_closest_bonds_before_and_after": {"surface W (which had 1 O among its neighbours)": [0.38, 0.57], "adsorbate N (which had bonds to 2 C and 1 Sn)": [-1.23, -1.17], "surface W (which had 2 O among its neighbours)": [0.64, 0.73], "adsorbate Sn (which had bonds to 4 N)": [2.14, 2.22]}}, "dipole_of_the_free_adsorbate_debye": 0.0, "work_function_clean_and_covered_eV": [5.13, 3.83], "d_band_centre_of_the_clean_site_from_the_fermi_level_eV": {"W": -0.18}, "structure": {"about": "In Å, from the slab's nearest atom, with z along the outward normal.", "cell_ang": [[10.951, 0.0, 0.0], [-3.65, 10.325, 0.0], [0.0, 0.0, 32.0]], "adsorbate": ["Sn 4.97 1.49 2.07", "C 5.52 -1.42 2.98", "N 5.17 -0.08 3.37", "C 4.40 -0.08 4.60", "H 4.63 -2.07 2.88", "H 6.17 -1.89 3.73", "H 6.03 -1.45 2.02", "H 3.96 0.90 4.81", "H 5.03 -0.35 5.46", "H 3.58 -0.81 4.57", "C 4.49 4.36 3.09", "N 4.83 3.00 3.44", "C 5.58 2.95 4.68", "H 4.05 4.43 2.10", "H 5.38 5.02 3.09", "H 3.77 4.79 3.81", "H 4.94 3.19 5.54", "H 6.01 1.96 4.85", "H 6.41 3.68 4.68", "C 2.46 -0.03 1.83", "N 2.93 1.26 1.30", "C 2.09 2.30 1.96", "H 1.42 -0.22 1.55", "H 3.08 -0.85 1.48", "H 2.49 -0.03 2.93", "H 1.03 2.13 1.73", "H 2.35 3.30 1.60", "H 2.22 2.28 3.05", "C 7.89 0.79 1.86", "N 6.98 1.80 1.27", "C 7.43 3.12 1.77", "H 7.65 -0.21 1.50", "H 7.79 0.79 2.96", "H 8.93 1.02 1.61", "H 6.78 3.92 1.40", "H 8.46 3.31 1.47", "H 7.39 3.15 2.87"], "nearest_atoms_of_the_slab": ["O 0.00 0.00 0.00", "O 3.71 5.19 0.00", "O 4.70 2.70 0.14", "O 10.10 2.58 0.01", "W 3.12 1.69 -0.97", "O 6.43 -2.56 0.02", "W 6.09 1.72 -1.02", "O 5.44 -0.02 0.10", "O 9.20 5.19 0.01", "W 1.43 -0.93 -1.16", "W 7.74 4.39 -1.21", "W 6.90 -0.91 -1.13", "O 0.95 -2.57 0.01", "W 4.06 -0.83 -1.21", "W 8.65 1.78 -1.21", "W 0.53 1.65 -1.15", "W 2.26 4.35 -1.20", "W 5.11 4.27 -1.15", "W 9.53 -0.82 -1.20", "W 10.59 4.25 -1.14", "W 2.37 -3.49 -1.14", "W 4.99 -3.40 -1.18"]}}, "as_the_other_functionals_relaxed_it": {"rev-vdW-DF2": {"lattice_longer_by_percent": 0.3, "bond_from_its_N_to_W_ang": 2.33}, "vdW-DF2": {"lattice_longer_by_percent": 2.7, "binding": "2 of its N are each bonded to 1 W of the surface.", "bond_from_its_N_to_W_ang": 2.44}}, "orbital_levels_from_the_vacuum_eV": {"about": "An empty level within 1.2 eV of the vacuum is left out.", "r²SCAN+rVV10": {"free_adsorbate": {"highest_filled": -4.72}}}, "runs_below": "They are those on the slab with its adsorbate, and any that ran out of memory. The references' had like inputs, and are left out with their warnings. The first steps were stopped after six on purpose, which the DFT code can call a failure.", "run_times": ["run in the DFT code that needed more memory, 12 runs: 44 to 502 s each on 8 vCPUs (AMD EPYC, Intel Xeon).", "relaxations with a learned potential, and not DFT (109 atoms): 29 s on one shared H100.", "search for poses with the learned potential PET-MAD-S 1.6.0 and D3 (109 atoms): 1,763 s on 16 vCPUs (AMD EPYC).", "r²SCAN+rVV10 first steps from several poses in the DFT code, 4 runs (109 atoms): 827 to 1,596 s each on 16 vCPUs (AMD EPYC).", "r²SCAN+rVV10 relaxation, 4 runs (109 atoms): 808 to 1,573 s each on 16 vCPUs (AMD EPYC, Intel Xeon).", "r²SCAN+rVV10 single point, 3 runs (109 atoms): 242 to 471 s each on 16 vCPUs (AMD EPYC, Intel Xeon).", "rev-vdW-DF2 relaxation, 2 runs (109 atoms): 861 to 1,300 s each on 8 vCPUs (AMD EPYC).", "rev-vdW-DF2 single point, 2 runs (109 atoms): 84 to 140 s each on 16 vCPUs (AMD EPYC).", "vdW-DF2 relaxation, 2 runs (109 atoms): 964 to 1,247 s each on 16 vCPUs (AMD EPYC, Intel Xeon).", "vdW-DF2 single point, 2 runs (109 atoms): 123 to 156 s each on 16 vCPUs (Intel Xeon)."]}